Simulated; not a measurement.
{"fragment": "NO", "formula": "NO", "covered_by": "CH3*, 6 in the cell, or 5.9 a nm²", "face": "Ru(0001)", "about": "Part of a network of reactions for the thermal atomic layer deposition of Ru on itself. The slab was cut from the crystal at rev-vdW-DF2's lattice (a = 2.711, c = 4.276 Å), and is 6.4 Å thick, with its lowest 50% of atoms held. In rev-vdW-DF2's tests of this slab with Cl, CO and an adatom, a finer k-mesh than the energies' moved an energy of adsorption by up to 0.01 eV (0.5%), a wider cell (where the site was the same) by 0.01 eV (0.6%), and more held layers by 0.07 eV (3.3%), where the percentages are of those energies' mean size.", "method": "Plane-wave PAW DFT in our DFT code. rev-vdW-DF2 made the structures and vibrations, from starts that learned potentials proposed, and r²SCAN+rVV10, optB88-vdW and RPBE are single points on those structures. optB88-vdW is close kin to rev-vdW-DF2, so their agreement shows little. RPBE has no dispersion, so it binds large fragments too weakly, to the slab and to each other. A star marks what is adsorbed. Energies are electronic, with no zero-point energy unless they say so. PET-MAD ran with D3 dispersion. The slab is Ru64, with its lowest 32 atoms held, in a cell of 1.02 nm² by 22.5 Å, with a dipole correction. Its k-mesh is 2×2 shifted for structures and 3×3 shifted for energies, which are extrapolated from a Gaussian smearing of 0.2 eV. Each energy had a search for lower electronic states. rev-vdW-DF2's also tested for a magnet, and the other methods have spin only where it found one. In a bond or a structure the slab's atoms are marked (s) and the layer's (l), and z is from the slab's highest atom under the layer alone. Atoms count as bonded within 1.22 times the sum of their covalent radii plus 0.1 Å, and hollows of different stacking aren't told apart. Wavenumbers are with the slab held still, so by the reduced mass the stretch of a bond to one of its atoms is too low, by up to about half where that atom is much the lighter. The layer is held still too, so the stretch of a heavy atom's bond to one of its light atoms can be several times too low. The layer's copies are spectators, and whatever the equation names is added to them. Every structure has that same count, which stay whole on the slab but are arranged anew, and its energy is taken against the layer alone, as its own search arranged it, which needn't be the lowest way. What is added can squeeze the spectators into the rest of a small cell, which can cost more than on a wide face at this coverage. Only a metal atom that is added, bare or in a complex, may bond to spectators, and not if one of its ligands is their like. Any other bond to one counts as another species, and so as another step. Whether such a layer would form, or last at a process's temperature, isn't tested here.", "the_layer_alone_in_rev-vdW-DF2": {"copies_by_their_bonds": {"C to 3 Ru": 4, "C to 2 Ru": 2}}, "known_errors": ["Against 9 binding energies of H, O and small molecules on Ru, Rh and Ir, derived from measurements, the mean absolute error was 0.33 eV (29% of the mean size) in rev-vdW-DF2, 0.49 (43%) in r²SCAN+rVV10, 0.33 (29%) in optB88-vdW and 0.29 (25%) in RPBE. In rev-vdW-DF2, all of them were too strong. RPBE's error is mostly that of NH₃ and two alkanes, which it binds too weakly or not at all. In rev-vdW-DF2, 7 differences between them of over 0.2 eV (0.61 on average) were 25% off, and 100% had the right sign. So rev-vdW-DF2 missed our pass mark (0.2 eV and 25%, with differences under 50% off and 85% right in sign). Trends between faces are barely tested. No measured case had a halogen, a precursor or a large ligand, or was on Mo or a compound.", "That check is of clean faces. Among spectators only two values were checked, water's binding among O on Ru and CO's barrier to burning among O on Rh (with 0.44 of a layer, against the measured 0.5), and the mean absolute error was 0.18 eV (20% of the mean size) in rev-vdW-DF2, 0.33 (37%) in r²SCAN+rVV10, 0.18 (21%) in optB88-vdW and 0.27 (30%) in RPBE. These are too few for a pass.", "A lower arrangement may exist. A fragment that is no step's reactant has seldom had such a start.", "Of 161 random states and tops on covered faces, a search twice as long from another seed found one lower by over 0.1 eV for 29 (18%), by 1.12 eV at most, and only a higher one for 25. It found one for 1 of the 2 that had none.", "In 14 random cases with no spin in the narrower cells, VASP's r²SCAN+rVV10 gave the saddles' heights over their two ends within 0.008 eV of this program's on average (1.0% of their mean size), and 0.04 eV at worst."], "search": "The learned potential PET-MAD relaxed 72 starts, and then 32 changes to the lowest. Another learned potential relaxed the lowest again. DFT relaxed 5 of the proposed structures.", "reaction": "NO(g) → NO*", "its_energy_eV": {"covered": {"rev-vdW-DF2": -2.85, "r²SCAN+rVV10": -2.85, "optB88-vdW": -2.85, "RPBE": -2.09, "range": "0.76 eV, 29% of their mean size (0.00 eV without RPBE)", "signs": "agree"}, "clean": {"rev-vdW-DF2": -2.86, "r²SCAN+rVV10": -2.9, "optB88-vdW": -2.79, "RPBE": -2.18}}, "rise_from_the_clean_face_eV": {"rev-vdW-DF2": 0.02, "r²SCAN+rVV10": 0.05, "optB88-vdW": -0.05, "RPBE": 0.09, "range": "0.14 eV, of values near zero (0.10 eV without RPBE)", "signs": "differ"}, "in_rev-vdW-DF2": {"bonded": "N to 3 Ru", "bonded_on_the_clean_face": "N to 3 Ru", "bonds_to_the_slab_Å": {"N1–Ru(s)": [2.02, 2.06, 2.07]}, "own_bonds_Å": {"N1–O2": 1.25}, "bader_charge_e": -0.77, "bader_charges_e": {"N1": -0.27, "O2": -0.5}, "work_function_eV": {"the_layer_alone": 3.84, "with_it": 4.33}, "wavenumbers_cm-1": "172 189 320 449 453 1327", "to_the_nearest_spectators_Å": ["O2–H(l) 2.39", "O2–H(l) 2.39", "O2–H(l) 2.45"], "structure_Å": "N1 0.00 0.00 1.30; O2 0.06 -0.03 2.54; Ru(s) -1.43 -0.81 0.05; Ru(s) 1.34 -0.77 0.00; Ru(s) -0.02 1.65 0.05; H(l) 0.01 2.36 2.45; H(l) -2.01 -1.22 2.46; H(l) -2.07 1.17 2.57"}, "run_times": ["a search for a fragment's layers with the learned potential PET-MAD (120 atoms): 2,572 s on 16 vCPUs (AMD EPYC).", "anneals by molecular dynamics, and relaxations with a learned potential, and not DFT (88 atoms): 100 s on one shared H100.", "relaxations with a learned potential, and not DFT, 2 runs (88 to 90 atoms): 2 s each on one shared H100.", "rev-vdW-DF2 relaxation of a slab in our DFT code, 9 runs (88 to 90 atoms): 51 to 228 s each on 16 vCPUs (AMD EPYC, Intel Xeon).", "rev-vdW-DF2 single point on a slab in our DFT code, with a search for lower electronic states, 3 runs (88 to 90 atoms): 33 to 279 s each on 16 vCPUs (AMD EPYC).", "a search for a fragment's poses with the learned potential PET-MAD (66 atoms): 95 s on 16 vCPUs (AMD EPYC).", "a search for a fragment's poses among spectators with the learned potential PET-MAD (90 atoms): 243 s on 16 vCPUs (Intel Xeon).", "r²SCAN+rVV10 single point on a slab in our DFT code, with a search for lower electronic states, 2 runs (88 to 90 atoms): 124 to 355 s each on 16 vCPUs (AMD EPYC, Intel Xeon).", "optB88-vdW single point on a slab in our DFT code, with a search for lower electronic states, 2 runs (88 to 90 atoms): 43 to 49 s each on 16 vCPUs (AMD EPYC).", "RPBE single point on a slab in our DFT code, with a search for lower electronic states, 2 runs (88 to 90 atoms): 45 to 49 s each on 16 vCPUs (AMD EPYC, Intel Xeon).", "rev-vdW-DF2 force constants of an adsorbate by finite differences in our DFT code (90 atoms): 210 s on 16 vCPUs (AMD EPYC)."]}